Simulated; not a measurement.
{"series": "Capture at the (0/-1) level of interstitial Ni, in several hosts", "what_changes": "the host", "about": "These values are gathered from the members' own records, and the series may have further members that aren't given here. A pair of members is compared in the methods that have both. The methods disagree on it if two put it in opposite orders, each by more than any stated margin, and it's otherwise too close to tell if one is within that margin. Signs are counted likewise. A percentage is null where the mean size is within the margin. Agreement between methods doesn't show that they're right.", "quantities": [{"quantity": "the level above the valence band, in eV", "methods_and_checks": ["DFT, in supercells of 120 to 224 sites, with the screened hybrid HSE06, r²SCAN with 1/ε∞ of exact exchange (DD-r²SCAN), the middle-range hybrid HISS and plain r²SCAN. Each has its own band edges and its own curves, along the line between the two charges' minima. A small v is a vacancy. HSE06's levels passed their lab check, missing 55 measured ones, mostly in Si, Ge and GaN, by 0.13 eV on average (10% of the gap), while HISS's and r²SCAN's failed it. HSE06's differences within a host missed by 0.14 eV, nearly their own mean size, its only three in oxides were about 0.4 eV too shallow, and no gate oxide or silicon nitride was checked."], "members": [{"member": "Ni_i in monoclinic HfO₂", "note": "-1 is never the stable charge. Its own record has further notes. It's outside the gap in r²SCAN.", "HSE06": 5.42, "DD-r²SCAN": 5.84, "HISS": 6.13, "r²SCAN": 4.62}, {"member": "Ni_i in α-Al₂O₃", "note": "-1 is never the stable charge.", "HSE06": 8.01, "DD-r²SCAN": 9.26, "HISS": 8.95, "r²SCAN": 7.05}], "agreement": {"margin": 0.03, "all methods": {"on_each_member's_sign": {"agree": 2, "disagree": 0}, "on_each_pair's_order": {"agree": 1, "disagree": 0}}, "DD-r²SCAN against HSE06": {"on_each_member's_sign": {"agree": 2, "disagree": 0}, "on_each_pair's_order": {"agree": 1, "disagree": 0}, "mean_difference": 0.835, "mean_absolute_difference_as_percent_of_the_mean_size": 12.4, "mean_absolute_difference_in_changes_between_members_as_percent_of_their_mean_size": 32.0}, "HISS against HSE06": {"on_each_member's_sign": {"agree": 2, "disagree": 0}, "on_each_pair's_order": {"agree": 1, "disagree": 0}, "mean_difference": 0.825, "mean_absolute_difference_as_percent_of_the_mean_size": 12.3, "mean_absolute_difference_in_changes_between_members_as_percent_of_their_mean_size": 8.9}, "r²SCAN against HSE06": {"on_each_member's_sign": {"agree": 2, "disagree": 0}, "on_each_pair's_order": {"agree": 1, "disagree": 0}, "mean_difference": -0.88, "mean_absolute_difference_as_percent_of_the_mean_size": 13.1, "mean_absolute_difference_in_changes_between_members_as_percent_of_their_mean_size": 6.2}}}, {"quantity": "the mean of the two charges' relaxation energies, in eV", "methods_and_checks": ["DFT, in supercells of 120 to 224 sites, with the screened hybrid HSE06, r²SCAN with 1/ε∞ of exact exchange (DD-r²SCAN), the middle-range hybrid HISS and plain r²SCAN. Each has its own band edges and its own curves, along the line between the two charges' minima. A small v is a vacancy. These missed their lab check: 20 in HSE06, mostly in GaN, were too large by 0.17 eV on average (53% of their mean), as an offset and not a factor, though changes within a host were good to 28%."], "members": [{"member": "Ni_i in monoclinic HfO₂", "note": "-1 is never the stable charge. Its own record has further notes. HSE06's, DD-r²SCAN's, HISS's and r²SCAN's rest on an extended curve.", "HSE06": 1.0, "DD-r²SCAN": 1.11, "HISS": 1.15, "r²SCAN": 0.88}, {"member": "Ni_i in α-Al₂O₃", "note": "-1 is never the stable charge. HSE06's, DD-r²SCAN's, HISS's and r²SCAN's rest on an extended curve.", "r²SCAN": 1.62}]}, {"quantity": "the classical barrier to capturing an electron, in eV, where the level is in the gap and the curves give one under 2.5", "methods_and_checks": ["DFT, in supercells of 120 to 224 sites, with the screened hybrid HSE06, r²SCAN with 1/ε∞ of exact exchange (DD-r²SCAN), the middle-range hybrid HISS and plain r²SCAN. Each has its own band edges and its own curves, along the line between the two charges' minima. A small v is a vacancy. These missed their lab check: half of 16 in HSE06 were 0.12 to 2.3 eV where the measured activation energy is under 0.09, so a high one doesn't show that the real capture is slow."], "members": [{"member": "Ni_i in monoclinic HfO₂", "note": "-1 is never the stable charge. Its own record has further notes. DD-r²SCAN's rests on an extended curve.", "DD-r²SCAN": 0.02}, {"member": "Ni_i in α-Al₂O₃", "note": "-1 is never the stable charge. HSE06's, DD-r²SCAN's, HISS's and r²SCAN's rest on an extended curve."}]}]}